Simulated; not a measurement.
{"formula": "SrCN2", "space_group": "R-3m", "property": "the gap in a hybrid whose exact exchange follows the crystal's screening at every distance", "method": {"name": "a range-separated dielectric-dependent hybrid, starting from the crystal as relaxed in r²SCAN", "program": "dft", "run_in": "DD-RSH-CAM with spin–orbit coupling", "in_general": "DD-RSH-CAM (Chen et al., 2018, Phys. Rev. Materials 2, 073803) has full exact exchange at short range, and at long range a share 1/ε∞, by r²SCAN. Elements beyond Ni bring spin–orbit coupling, except beside some lanthanides. Zero-point motion is omitted. On 37 semiconductors without O or Cu, at measured cells, its mean error was 0.16 eV, and plain HSE06's 0.22. Many oxides' gaps are 0.5 to 1 eV too wide. The DFT code gives the permittivity, the screening and the levels. Our own scripts fit the range, and find the band edges, taking levels between the k-mesh's points from a like hybrid of shorter range."}, "notes": ["The DFT code calculated the crystal as relaxed in r²SCAN, with no atom moved, and made its orbitals self-consistent in the dielectric-dependent hybrid DD-RSH-CAM. Here its share of exact exchange falls from 100% at short range to 33.2% at long range, and the rest is PBE's. The share is half way down when two electrons are 0.37 Å apart."], "caution": "Some of these results are doubtful; see the notes after them.", "values": {"band_gap_by_DD-RSH-CAM_in_eV": 5.96, "excess_of_the_least_direct_gap_over_the_band_gap_by_DD-RSH-CAM_in_eV": 1.02, "electronic_permittivity_by_r²SCAN": 3.02, "inverse_range_of_the_screening_in_Å⁻¹": 1.3}, "structure": {"cell": {"a": 3.973, "c": 15.095}, "sites": [["Sr", "3a", 0, 0, 0], ["C", "3b", 0, 0, 0.5], ["N", "6c", 0, 0, 0.4185]], "relaxed_in": "r²SCAN", "starting_structure": "a measured one from the Crystallography Open Database"}, "notes_on_the_results": {"notes": ["The share at long range is the inverse of the electronic permittivity, which by perturbation theory in r²SCAN is 3.02, the mean of the principal values 2.53, 2.53 and 4.00. One share is a rough description of screening that differs so much by direction.", "The inverse range, μ = 1.30 Å⁻¹, is fitted to the screening, as calculated at 274 wavevectors in the random-phase approximation on r²SCAN's bands.", "Band gap in DD-RSH-CAM, with spin–orbit coupling: 5.96 eV, indirect, from the zone-boundary point k = (0, 0, 1.5) to Γ. The least direct gap is 6.98 eV, at a point near k = (0.02, 0, 0.67). Without the coupling the band gap is 5.98 eV. Here k is in the reciprocal axes of the conventional cell."]}, "run_times": {"this_calculation": ["r²SCAN DFPT permittivity and Born charges with their ground state (4 atoms, 196 k-points, further k-points of its own for the field's response): 9 s on 4 vCPUs (AMD EPYC).", "RPA@r²SCAN dielectric matrix at one q-point with its ground state (4 atoms, 2×2×2 k-mesh, 617 empty bands, 150 eV screening cutoff): 5 s on 4 vCPUs (AMD EPYC).", "DD-RSH-CAM single point (4 atoms, 108 k-points): 7 s on 16 vCPUs (AMD EPYC).", "DD-RSH-CAM's screened stand-in single point with band energies (4 atoms, 108 k-points, bands at 3 k-points): 6 s on 16 vCPUs (AMD EPYC).", "r²SCAN+SOC single point with band energies (4 atoms, 108 k-points, with a search for the band edges over many further k-points): 4 s on 4 vCPUs (AMD EPYC).", "DD-RSH-CAM+SOC single point (4 atoms, 108 k-points): 15 s on 16 vCPUs (AMD EPYC).", "DD-RSH-CAM's screened stand-in+SOC single point with band energies (4 atoms, 108 k-points, bands at 2 k-points): 23 s on 16 vCPUs (AMD EPYC).", "Together these used 15 vCPU-minutes."]}}